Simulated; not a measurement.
{"series": "On fluorinated wurtzite ZnO(10-10), with 11.9 F per nm², BL₃ hands one L to one Zn atom, and leaves with one of the surface's halogen atoms", "what_changes": "the ligand L", "about": "These values are gathered from the members' own records, and the series may have further members that aren't given here. A pair of members is compared in the methods that have both. The methods disagree on it if two put it in opposite orders, each by more than any stated margin, and it's otherwise too close to tell if one is within that margin. Signs are counted likewise. A percentage is null where the mean size is within the margin. Agreement between methods doesn't show that they're right.", "quantities": [{"quantity": "the barrier from the lowest earlier minimum on the surface to the saddle, in eV", "methods_and_checks": ["A model of a step in thermal atomic layer etching. Materials and reagents are varied systematically, so this pair needn't be a known or workable etch. A star marks what is bound to the surface. Each gas is the one written molecule, though some would condense or form dimers, as those of Al and Ga do strongly. Plane-wave PAW DFT on slabs in the DFT code, with no zero-point terms. A learned potential proposed the structures, r²SCAN+rVV10 converged them, and any other method is a single point on those. This sort missed our check against the temperatures at which chlorosilanes begin to exchange Cl for F on fluoride powders, which tests only an order. Over 14 cases, the path's highest point over the free reagent in r²SCAN+rVV10 put 16 of 22 like pairs (73%) in the measured order, where the mark was 75% and chance gives 50%. No other reagent or sort of surface was tested. Si(CH₃)₄, which doesn't react, lay above SiCl₄ on 5 of the 5 fluorides that have both values, where the mark was 5 of 6. No single step's measured barrier was found. RPBE has no dispersion term, so can put a state that dispersion binds, as it does a large adsorbed molecule, far too high. The methods' agreement is therefore also counted without it. A search with twice the effort and another seed led DFT to a highest saddle or a product over 0.1 eV lower in 8 of 28 repeated cases (by up to 1.19 eV), and to another sort of outcome in 3. On bare oxides alone, it found a lower one in 4 of 7. "], "members": [{"member": "Br", "note": "F* + BBr₃ → Br* + BFBr₂. B goes to a bridging F of the same Zn atom. Another pose relaxed to a reacted state, so there may be an easier way. It's on the prepared surface, which can rebuild to a lower form. Its own record lists a doubt.", "r²SCAN+rVV10": 0.05, "HSE06-D3(BJ)": 0.1, "rev-vdW-DF2": 0.11, "RPBE": 0.25, "ωB97M-V": 0.06}, {"member": "CH₃", "note": "F* + B(CH₃)₃ → CH₃* + BF(CH₃)₂. B goes to a bridging F of the same Zn atom. It's on the prepared surface, which can rebuild to a lower form. Its own record lists a doubt.", "r²SCAN+rVV10": 0.61, "HSE06-D3(BJ)": 0.64, "rev-vdW-DF2": 0.62, "RPBE": 0.81, "ωB97M-V": 0.65}, {"member": "Cl", "note": "F* + BCl₃ → Cl* + BFCl₂. B goes to a bridging F of the same Zn atom. The B–F bond is already made at the path's start, and its forming may have a barrier. It's on the prepared surface, which can rebuild to a lower form. A path with no barrier was found."}, {"member": "I", "note": "F* + BI₃ → I* + BFI₂. B goes to a bridging F that isn't bonded to that Zn atom. The B–F bond forms before the path's start. Any barrier on the way into that adduct is unknown. The path starts after a move of one of the surface's F, whose barrier is unknown. In r²SCAN+rVV10 this path's own products lie 0.5 eV above the saddle. It's on the prepared surface, which can rebuild to a lower form. Its own record lists a doubt.", "r²SCAN+rVV10": 0.11, "HSE06-D3(BJ)": 0.2, "rev-vdW-DF2": 0.16, "RPBE": 0.21, "ωB97M-V": 0.12}, {"member": "NMe₂", "note": "F* + B(NMe₂)₃ → NMe₂* + BF(NMe₂)₂. NMe₂ is dimethylamide. B goes to a bridging F of the same Zn atom. In r²SCAN+rVV10 this path's own products lie 0.1 eV above the saddle. It's on the prepared surface, which can rebuild to a lower form. The gap all but closes on the way. HSE06-D3(BJ) is less sure here. Its own record lists a doubt.", "r²SCAN+rVV10": 0.91, "HSE06-D3(BJ)": 0.95, "rev-vdW-DF2": 1.13, "RPBE": 1.76}, {"member": "OCH₃", "note": "F* + B(OCH₃)₃ → OCH₃* + BF(OCH₃)₂. B goes to a bridging F of the same Zn atom. The B–F bond is already made at the path's start, so its saddle is only a later part's, and an earlier one may lie higher. In r²SCAN+rVV10 this path's own products lie 0.6 eV above the saddle. It's on the prepared surface, which can rebuild to a lower form. Its own record lists a doubt. Its saddle is very loose, or another motion's.", "r²SCAN+rVV10": 0.73, "HSE06-D3(BJ)": 0.72, "rev-vdW-DF2": 0.56, "RPBE": 0.32, "ωB97M-V": 0.69}], "agreement": {"margin": 0.03, "all methods but RPBE": {"on_each_member's_sign": {"agree": 5, "disagree": 0}, "on_each_pair's_order": {"agree": 9, "disagree": 1}}, "all methods": {"on_each_member's_sign": {"agree": 5, "disagree": 0}, "on_each_pair's_order": {"agree": 8, "disagree": 2}}, "HSE06-D3(BJ) against r²SCAN+rVV10": {"on_each_member's_sign": {"agree": 5, "disagree": 0}, "on_each_pair's_order": {"agree": 10, "disagree": 0}, "mean_difference": 0.04, "mean_absolute_difference_as_percent_of_the_mean_size": 9.1, "mean_absolute_difference_in_changes_between_members_as_percent_of_their_mean_size": 9.4}, "rev-vdW-DF2 against r²SCAN+rVV10": {"on_each_member's_sign": {"agree": 5, "disagree": 0}, "on_each_pair's_order": {"agree": 9, "disagree": 1}, "mean_difference": 0.034, "mean_absolute_difference_as_percent_of_the_mean_size": 21.2, "mean_absolute_difference_in_changes_between_members_as_percent_of_their_mean_size": 35.5}, "ωB97M-V against r²SCAN+rVV10": {"on_each_member's_sign": {"agree": 4, "disagree": 0}, "on_each_pair's_order": {"agree": 6, "disagree": 0}, "mean_difference": 0.005, "mean_absolute_difference_as_percent_of_the_mean_size": 6.7, "mean_absolute_difference_in_changes_between_members_as_percent_of_their_mean_size": 9.4}, "RPBE against r²SCAN+rVV10": {"on_each_member's_sign": {"agree": 5, "disagree": 0}, "on_each_pair's_order": {"agree": 8, "disagree": 2}, "mean_difference": 0.188, "mean_absolute_difference_as_percent_of_the_mean_size": 73.0, "mean_absolute_difference_in_changes_between_members_as_percent_of_their_mean_size": 112.0}}}, {"quantity": "the saddle's energy from the gas, in eV", "methods_and_checks": ["A model of a step in thermal atomic layer etching. Materials and reagents are varied systematically, so this pair needn't be a known or workable etch. A star marks what is bound to the surface. Each gas is the one written molecule, though some would condense or form dimers, as those of Al and Ga do strongly. Plane-wave PAW DFT on slabs in the DFT code, with no zero-point terms. A learned potential proposed the structures, r²SCAN+rVV10 converged them, and any other method is a single point on those. This sort missed our check against the temperatures at which chlorosilanes begin to exchange Cl for F on fluoride powders, which tests only an order. Over 14 cases, the path's highest point over the free reagent in r²SCAN+rVV10 put 16 of 22 like pairs (73%) in the measured order, where the mark was 75% and chance gives 50%. No other reagent or sort of surface was tested. Si(CH₃)₄, which doesn't react, lay above SiCl₄ on 5 of the 5 fluorides that have both values, where the mark was 5 of 6. No single step's measured barrier was found. RPBE has no dispersion term, so can put a state that dispersion binds, as it does a large adsorbed molecule, far too high. The methods' agreement is therefore also counted without it. A search with twice the effort and another seed led DFT to a highest saddle or a product over 0.1 eV lower in 8 of 28 repeated cases (by up to 1.19 eV), and to another sort of outcome in 3. On bare oxides alone, it found a lower one in 4 of 7. "], "members": [{"member": "Br", "note": "F* + BBr₃ → Br* + BFBr₂. B goes to a bridging F of the same Zn atom. Another pose relaxed to a reacted state, so there may be an easier way. It's on the prepared surface, which can rebuild to a lower form. Its own record lists a doubt.", "r²SCAN+rVV10": -0.49, "HSE06-D3(BJ)": -0.47, "rev-vdW-DF2": -0.26, "RPBE": 0.67, "ωB97M-V": -0.47}, {"member": "CH₃", "note": "F* + B(CH₃)₃ → CH₃* + BF(CH₃)₂. B goes to a bridging F of the same Zn atom. It's on the prepared surface, which can rebuild to a lower form. Its own record lists a doubt.", "r²SCAN+rVV10": 0.11, "HSE06-D3(BJ)": 0.22, "rev-vdW-DF2": 0.29, "RPBE": 1.29, "ωB97M-V": 0.17}, {"member": "Cl", "note": "F* + BCl₃ → Cl* + BFCl₂. B goes to a bridging F of the same Zn atom. The B–F bond is already made at the path's start, and its forming may have a barrier. It's on the prepared surface, which can rebuild to a lower form. A path with no barrier was found."}, {"member": "I", "note": "F* + BI₃ → I* + BFI₂. B goes to a bridging F that isn't bonded to that Zn atom. The B–F bond forms before the path's start. Any barrier on the way into that adduct is unknown. The path starts after a move of one of the surface's F, whose barrier is unknown. In r²SCAN+rVV10 this path's own products lie 0.5 eV above the saddle. It's on the prepared surface, which can rebuild to a lower form. Its own record lists a doubt.", "r²SCAN+rVV10": -1.4, "HSE06-D3(BJ)": -1.4, "rev-vdW-DF2": -1.0, "RPBE": 0.44, "ωB97M-V": -1.36}, {"member": "NMe₂", "note": "F* + B(NMe₂)₃ → NMe₂* + BF(NMe₂)₂. NMe₂ is dimethylamide. B goes to a bridging F of the same Zn atom. In r²SCAN+rVV10 this path's own products lie 0.1 eV above the saddle. It's on the prepared surface, which can rebuild to a lower form. The gap all but closes on the way. Its own record lists a doubt.", "r²SCAN+rVV10": -0.04, "HSE06-D3(BJ)": 0.32, "rev-vdW-DF2": 0.21, "RPBE": 2.01}, {"member": "OCH₃", "note": "No reliable value was found."}], "agreement": {"margin": 0.03, "all methods but RPBE": {"on_each_member's_sign": {"agree": 3, "disagree": 1}, "on_each_pair's_order": {"agree": 5, "disagree": 1}}, "all methods": {"on_each_member's_sign": {"agree": 1, "disagree": 3}, "on_each_pair's_order": {"agree": 5, "disagree": 1}}, "HSE06-D3(BJ) against r²SCAN+rVV10": {"on_each_member's_sign": {"agree": 3, "disagree": 1}, "on_each_pair's_order": {"agree": 5, "disagree": 1}, "mean_difference": 0.122, "mean_absolute_difference_as_percent_of_the_mean_size": 24.0, "mean_absolute_difference_in_changes_between_members_as_percent_of_their_mean_size": 23.5}, "rev-vdW-DF2 against r²SCAN+rVV10": {"on_each_member's_sign": {"agree": 3, "disagree": 1}, "on_each_pair's_order": {"agree": 6, "disagree": 0}, "mean_difference": 0.265, "mean_absolute_difference_as_percent_of_the_mean_size": 52.0, "mean_absolute_difference_in_changes_between_members_as_percent_of_their_mean_size": 13.7}, "ωB97M-V against r²SCAN+rVV10": {"on_each_member's_sign": {"agree": 3, "disagree": 0}, "on_each_pair's_order": {"agree": 3, "disagree": 0}, "mean_difference": 0.04, "mean_absolute_difference_as_percent_of_the_mean_size": 6.0, "mean_absolute_difference_in_changes_between_members_as_percent_of_their_mean_size": 2.6}, "RPBE against r²SCAN+rVV10": {"on_each_member's_sign": {"agree": 1, "disagree": 3}, "on_each_pair's_order": {"agree": 5, "disagree": 1}, "mean_difference": 1.56, "mean_absolute_difference_as_percent_of_the_mean_size": 305.4, "mean_absolute_difference_in_changes_between_members_as_percent_of_their_mean_size": 66.9}}}, {"quantity": "the adsorption energy, in eV", "methods_and_checks": ["A model of a step in thermal atomic layer etching. Materials and reagents are varied systematically, so this pair needn't be a known or workable etch. A star marks what is bound to the surface. Each gas is the one written molecule, though some would condense or form dimers, as those of Al and Ga do strongly. Plane-wave PAW DFT on slabs in the DFT code, with no zero-point terms. A learned potential proposed the structures, r²SCAN+rVV10 converged them, and any other method is a single point on those. This sort missed our check against the temperatures at which chlorosilanes begin to exchange Cl for F on fluoride powders, which tests only an order. Over 14 cases, the path's highest point over the free reagent in r²SCAN+rVV10 put 16 of 22 like pairs (73%) in the measured order, where the mark was 75% and chance gives 50%. No other reagent or sort of surface was tested. Si(CH₃)₄, which doesn't react, lay above SiCl₄ on 5 of the 5 fluorides that have both values, where the mark was 5 of 6. No single step's measured barrier was found. RPBE has no dispersion term, so can put a state that dispersion binds, as it does a large adsorbed molecule, far too high. The methods' agreement is therefore also counted without it. A search with twice the effort and another seed led DFT to a highest saddle or a product over 0.1 eV lower in 8 of 28 repeated cases (by up to 1.19 eV), and to another sort of outcome in 3. On bare oxides alone, it found a lower one in 4 of 7. "], "members": [{"member": "Br", "note": "F* + BBr₃ → Br* + BFBr₂. The gas is bound as an adduct, by its B to the surface's F. It's on the prepared surface, which can rebuild to a lower form. Its own record lists a doubt.", "r²SCAN+rVV10": -1.3, "HSE06-D3(BJ)": -1.3, "rev-vdW-DF2": -1.0, "RPBE": 0.03, "ωB97M-V": -1.24}, {"member": "CH₃", "note": "F* + B(CH₃)₃ → CH₃* + BF(CH₃)₂. It's on the prepared surface, which can rebuild to a lower form. Its own record lists a doubt.", "r²SCAN+rVV10": -0.51, "HSE06-D3(BJ)": -0.41, "rev-vdW-DF2": -0.33, "RPBE": 0.48, "ωB97M-V": -0.48}, {"member": "Cl", "note": "F* + BCl₃ → Cl* + BFCl₂. The gas is bound as an adduct, by its B to the surface's F. It's on the prepared surface, which can rebuild to a lower form. Its own record lists a doubt.", "r²SCAN+rVV10": -1.18, "HSE06-D3(BJ)": -1.1, "rev-vdW-DF2": -0.86, "RPBE": 0.22, "ωB97M-V": -1.1}, {"member": "I", "note": "F* + BI₃ → I* + BFI₂. The gas is bound as an adduct, by its B to the surface's F. It's on the prepared surface, which can rebuild to a lower form. Its own record lists a doubt.", "r²SCAN+rVV10": -1.51, "HSE06-D3(BJ)": -1.6, "rev-vdW-DF2": -1.16, "RPBE": 0.23, "ωB97M-V": -1.48}, {"member": "NMe₂", "note": "F* + B(NMe₂)₃ → NMe₂* + BF(NMe₂)₂. NMe₂ is dimethylamide. It's on the prepared surface, which can rebuild to a lower form. The gap all but closes on the way. HSE06-D3(BJ) is less sure here. Its own record lists a doubt.", "r²SCAN+rVV10": -0.94, "HSE06-D3(BJ)": -0.63, "rev-vdW-DF2": -0.92, "RPBE": 0.25}, {"member": "OCH₃", "note": "F* + B(OCH₃)₃ → OCH₃* + BF(OCH₃)₂. The gas is bound as an adduct, by its B to the surface's F. It's on the prepared surface, which can rebuild to a lower form. Its own record lists a doubt.", "r²SCAN+rVV10": -1.55, "HSE06-D3(BJ)": -1.27, "rev-vdW-DF2": -1.07, "RPBE": 0.64, "ωB97M-V": -1.48}], "agreement": {"margin": 0.03, "all methods but RPBE": {"on_each_member's_sign": {"agree": 6, "disagree": 0}, "on_each_pair's_order": {"agree": 12, "disagree": 2, "too_close_to_tell": 1}}, "all methods": {"on_each_member's_sign": {"agree": 0, "disagree": 5, "too_close_to_tell": 1}, "on_each_pair's_order": {"agree": 6, "disagree": 7, "too_close_to_tell": 2}}, "HSE06-D3(BJ) against r²SCAN+rVV10": {"on_each_member's_sign": {"agree": 6, "disagree": 0}, "on_each_pair's_order": {"agree": 13, "disagree": 1, "too_close_to_tell": 1}, "mean_difference": 0.113, "mean_absolute_difference_as_percent_of_the_mean_size": 12.3, "mean_absolute_difference_in_changes_between_members_as_percent_of_their_mean_size": 40.7}, "rev-vdW-DF2 against r²SCAN+rVV10": {"on_each_member's_sign": {"agree": 6, "disagree": 0}, "on_each_pair's_order": {"agree": 13, "disagree": 2}, "mean_difference": 0.275, "mean_absolute_difference_as_percent_of_the_mean_size": 23.6, "mean_absolute_difference_in_changes_between_members_as_percent_of_their_mean_size": 40.3}, "ωB97M-V against r²SCAN+rVV10": {"on_each_member's_sign": {"agree": 5, "disagree": 0}, "on_each_pair's_order": {"agree": 9, "disagree": 0, "too_close_to_tell": 1}, "mean_difference": 0.054, "mean_absolute_difference_as_percent_of_the_mean_size": 4.5, "mean_absolute_difference_in_changes_between_members_as_percent_of_their_mean_size": 5.8}, "RPBE against r²SCAN+rVV10": {"on_each_member's_sign": {"agree": 0, "disagree": 5, "too_close_to_tell": 1}, "on_each_pair's_order": {"agree": 6, "disagree": 6, "too_close_to_tell": 3}, "mean_difference": 1.47, "mean_absolute_difference_as_percent_of_the_mean_size": 126.5, "mean_absolute_difference_in_changes_between_members_as_percent_of_their_mean_size": 109.8}}}, {"quantity": "the reaction energy, in eV", "methods_and_checks": ["A model of a step in thermal atomic layer etching. Materials and reagents are varied systematically, so this pair needn't be a known or workable etch. A star marks what is bound to the surface. Each gas is the one written molecule, though some would condense or form dimers, as those of Al and Ga do strongly. Plane-wave PAW DFT on slabs in the DFT code, with no zero-point terms. A learned potential proposed the structures, r²SCAN+rVV10 converged them, and any other method is a single point on those. This sort missed our check against the temperatures at which chlorosilanes begin to exchange Cl for F on fluoride powders, which tests only an order. Over 14 cases, the path's highest point over the free reagent in r²SCAN+rVV10 put 16 of 22 like pairs (73%) in the measured order, where the mark was 75% and chance gives 50%. No other reagent or sort of surface was tested. Si(CH₃)₄, which doesn't react, lay above SiCl₄ on 5 of the 5 fluorides that have both values, where the mark was 5 of 6. No single step's measured barrier was found. RPBE has no dispersion term, so can put a state that dispersion binds, as it does a large adsorbed molecule, far too high. The methods' agreement is therefore also counted without it. A search with twice the effort and another seed led DFT to a highest saddle or a product over 0.1 eV lower in 8 of 28 repeated cases (by up to 1.19 eV), and to another sort of outcome in 3. On bare oxides alone, it found a lower one in 4 of 7. "], "members": [{"member": "Br", "note": "F* + BBr₃ → Br* + BFBr₂. It's on the prepared surface, which can rebuild to a lower form. The surface after is in the lowest form that was found with the ligand on that atom, and not the path's own. r²SCAN+rVV10 chose that product, and in RPBE the path's own is lower. Its own record lists a doubt.", "r²SCAN+rVV10": -1.46, "rev-vdW-DF2": -1.36, "RPBE": -1.11, "HSE06-D3(BJ)": -1.54, "ωB97M-V": -1.47}, {"member": "CH₃", "note": "F* + B(CH₃)₃ → CH₃* + BF(CH₃)₂. It's on the prepared surface, which can rebuild to a lower form. The surface after is in the lowest form that was found with the ligand on that atom, and not the path's own. In that form the metal atom has moved by 4.5 Å, and the value includes that. In that form, 1 of the surface's own O has changed site. That state's energy includes this, on which the methods can differ much. Its own record lists a doubt.", "r²SCAN+rVV10": -0.36, "rev-vdW-DF2": -0.44, "RPBE": -0.45, "HSE06-D3(BJ)": -0.31}, {"member": "Cl", "note": "F* + BCl₃ → Cl* + BFCl₂. It's on the prepared surface, which can rebuild to a lower form. The surface after is in the lowest form that was found with the ligand on that atom, and not the path's own. Its own record lists a doubt.", "r²SCAN+rVV10": -1.19, "rev-vdW-DF2": -1.1, "RPBE": -0.91, "HSE06-D3(BJ)": -1.24, "ωB97M-V": -1.19}, {"member": "I", "note": "F* + BI₃ → I* + BFI₂. It's on the prepared surface, which can rebuild to a lower form. The surface after is in the lowest form that was found with the ligand on that atom, and not the path's own. Its own record lists a doubt.", "r²SCAN+rVV10": -1.67, "rev-vdW-DF2": -1.57, "RPBE": -1.24, "HSE06-D3(BJ)": -1.77, "ωB97M-V": -1.69}, {"member": "NMe₂", "note": "F* + B(NMe₂)₃ → NMe₂* + BF(NMe₂)₂. NMe₂ is dimethylamide. It's on the prepared surface, which can rebuild to a lower form. The gap all but closes on the way. The surface after is in the lowest form that was found with the ligand on that atom, and not the path's own. In that form, 1 of the surface's own O has changed site. That state's energy includes this, on which the methods can differ much. Its own record lists a doubt.", "r²SCAN+rVV10": -0.77, "rev-vdW-DF2": -0.63, "RPBE": -0.06, "HSE06-D3(BJ)": -0.61, "ωB97M-V": -0.79}, {"member": "OCH₃", "note": "F* + B(OCH₃)₃ → OCH₃* + BF(OCH₃)₂. It's on the prepared surface, which can rebuild to a lower form. Its own record lists a doubt.", "r²SCAN+rVV10": -0.21, "HSE06-D3(BJ)": -0.21, "rev-vdW-DF2": -0.23, "RPBE": -0.06, "ωB97M-V": -0.21}], "agreement": {"margin": 0.03, "all methods but RPBE": {"on_each_member's_sign": {"agree": 6, "disagree": 0}, "on_each_pair's_order": {"agree": 15, "disagree": 0}}, "all methods": {"on_each_member's_sign": {"agree": 6, "disagree": 0}, "on_each_pair's_order": {"agree": 13, "disagree": 1, "too_close_to_tell": 1}}, "rev-vdW-DF2 against r²SCAN+rVV10": {"on_each_member's_sign": {"agree": 6, "disagree": 0}, "on_each_pair's_order": {"agree": 15, "disagree": 0}, "mean_difference": 0.055, "mean_absolute_difference_as_percent_of_the_mean_size": 9.4, "mean_absolute_difference_in_changes_between_members_as_percent_of_their_mean_size": 13.3}, "HSE06-D3(BJ) against r²SCAN+rVV10": {"on_each_member's_sign": {"agree": 6, "disagree": 0}, "on_each_pair's_order": {"agree": 15, "disagree": 0}, "mean_difference": -0.00333, "mean_absolute_difference_as_percent_of_the_mean_size": 7.8, "mean_absolute_difference_in_changes_between_members_as_percent_of_their_mean_size": 15.8}, "ωB97M-V against r²SCAN+rVV10": {"on_each_member's_sign": {"agree": 5, "disagree": 0}, "on_each_pair's_order": {"agree": 10, "disagree": 0}, "mean_difference": -0.01, "mean_absolute_difference_as_percent_of_the_mean_size": 0.9, "mean_absolute_difference_in_changes_between_members_as_percent_of_their_mean_size": 1.7}, "RPBE against r²SCAN+rVV10": {"on_each_member's_sign": {"agree": 6, "disagree": 0}, "on_each_pair's_order": {"agree": 13, "disagree": 1, "too_close_to_tell": 1}, "mean_difference": 0.305, "mean_absolute_difference_as_percent_of_the_mean_size": 35.5, "mean_absolute_difference_in_changes_between_members_as_percent_of_their_mean_size": 44.6}}}]}